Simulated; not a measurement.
{"formula": "Ca4ZnCoSi4O14", "space_group": "P-4", "property": "Bader charges", "method": {"name": "r²SCAN+U (U = 2.3 eV on Co), with Bader's analysis of the density", "program": "our DFT code", "known_error": "In our tests on over 100 crystals, our DFT code's and VASP's mean charges of an element differed by 0.01 e in the median, and by about 0.3 e at most, in perchlorates, where our DFT code's match a calculation with all the electrons."}, "notes": ["Sites are numbered by element in the order of the structure's list, and are given only where an element's atoms differ by 0.05 e or more.", "A Bader charge is not an oxidation state: in a salt it's usually smaller, and in an alloy it also counts how the atoms share the space.", "Our own script averages the atoms' charges, and gives any maximum of the density on a bond between two like atoms of a non-metal or metalloid to those atoms.", "The remaining notes are on the crystal's structure and ground state.", "In our tests on oxides, the gap in r²SCAN with a U missed measured ones by 0.5 eV on average, and was about as often too wide as too narrow.", "r²SCAN+U can choose the wrong magnetic order, or give one to a crystal that really has none."], "caution": "The crystal's structure or ground state is in some doubt; see the notes after the results.", "values": {"mean_charges_e": {"Ca": 1.66, "Zn": 1.35, "Co": 1.38, "Si": 3.3, "O": -1.61}, "charges_of_unlike_sites_e": {"O1": -1.71, "O2": -1.57, "O3": -1.64, "O4": -1.58}, "mean_basin_volumes_Å3": {"Ca": 12.5, "Zn": 10.0, "Co": 10.7, "Si": 2.9, "O": 16.0}}, "structure": {"cell": {"a": 7.821, "c": 4.997}, "sites": [["Ca", "4h", 0.1682, 0.3311, 0.4977], ["Zn", "1a", 0, 0, 0], ["Co", "1c", 0.5, 0.5, 0], ["Si", "4h", 0.1403, 0.6414, 0.9321], ["O", "2g", 0, 0.5, 0.8157], ["O", "4h", 0.0807, 0.8148, 0.7785], ["O", "4h", 0.1424, 0.6419, 0.2517], ["O", "4h", 0.3137, 0.5834, 0.7768]], "relaxed_in": "r²SCAN+U (U = 2.3 eV on Co)", "starting_structure": "a calculated one from the Alexandria database"}, "ground_state": {"method": "r²SCAN+U", "program": "our DFT code", "energy_above_hull_meV_per_atom": 11, "magnetic_order": "ferromagnetic", "kind_of_order_is_decided_in_this_method": false}, "notes_on_the_results": {"notes": ["The remaining notes are on the crystal's structure and ground state.", "The magnetic order is undecided, since the lowest states are too close to rank with confidence."]}, "run_times": {"this_property": ["Our DFT code, r²SCAN+U single point with Bader charges (24 atoms, 128 k-points, spin-polarised): 57 s on 16 vCPUs (AMD EPYC)."]}}